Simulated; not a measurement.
{"formula": "Zr5Zn3", "space_group": "Cmmm", "property": "plasma frequency and Fermi velocity", "method": {"name": "r²SCAN", "program": "The DFT code and BoltzTraP2 26.3.1", "known_error": "In our tests on 28 metals, its plasma frequencies missed the measured ones by 13% in the median and were mostly too high, most of all in the magnets Fe and FeSn, at 1.7 and 2.6 times the measured."}, "notes": ["BoltzTraP2 interpolated the bands from 584 irreducible k-points. The sums over the Fermi surface are at 300 K, without spin–orbit coupling. The plasma frequency is Drude's, unscreened. All electrons are taken to have one mean free path λ, which isn't calculated. Correlations that make electrons heavier are left out."], "caution": "The crystal's structure or ground state is in some doubt; see the notes after the results.", "structure": {"cell": {"a": 7.634, "b": 9.058, "c": 4.544}, "sites": [["Zr", "2a", 0, 0, 0], ["Zr", "4e", 0.25, 0.25, 0], ["Zr", "4h", 0.2734, 0, 0.5], ["Zn", "2b", 0.5, 0, 0], ["Zn", "4j", 0, 0.2298, 0.5]], "relaxed_in": "r²SCAN", "starting_structure": "a calculated one from the Alexandria database"}, "values": {"plasma_frequency_eV": 2.94, "rms_fermi_velocity_1e5_m_per_s": 3.04, "resistivity_times_mean_free_path_1e-16_ohm_m2": 18.2, "lowest_plasma_frequency_eV": 2.5, "highest_plasma_frequency_eV": 3.33, "resistivity_times_mean_free_path_along_best_axis_1e-16_ohm_m2": 14.2, "resistivity_times_mean_free_path_along_worst_axis_1e-16_ohm_m2": 23.1}, "ground_state": {"method": "r²SCAN", "program": "dft", "energy_above_hull_meV_per_atom": 89, "magnetic_order": "none"}, "notes_on_the_results": {"notes": ["The plasma frequency is 3.33 eV along b, 2.94 along a and 2.50 along c, with a root mean square of 2.94. On their own k-mesh, these sums have 0.70 states per eV and atom at the Fermi level.", "The resistivity times λ is 14.2 × 10⁻¹⁶ Ω m² along b, 19.3 along a and 23.1 along c, with a harmonic mean of 18.2.", "The remaining notes are on the crystal's structure and ground state.", "Another structure of this formula, one from Alexandria in space group P4/mmm, lies 76 meV per atom below the crystal."]}, "run_times": {"this_property": ["r²SCAN single point with band energies (8 atoms, 288 k-points, bands at 92 k-points): 28 s on 4 vCPUs (Intel Xeon).", "r²SCAN single point with band energies, 4 runs (8 atoms, 288 k-points): from 10 s (bands at 320 k-points) to 26 s (bands at 584 k-points) on 16 vCPUs (Intel Xeon), summing to 64 s.", "BoltzTraP2, band interpolation and Boltzmann transport, 3 runs (8 atoms, 8 bands): from 3 s (92 irreducible k-points) to 6 s (584 irreducible k-points) on 4 vCPUs (AMD EPYC), summing to 13 s.", "Together these used 20 vCPU-minutes."]}}